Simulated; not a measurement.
{"formula": "Cs2KMnF6", "space_group": "I4/mmm", "property": "the elastic constants, and the bulk, shear and Young's moduli, in a hybrid", "method": {"name": "small strains in a hybrid, starting from the crystal as relaxed in r²SCAN0", "program": "dft", "run_in": "r²SCAN0", "as_run": ["The DFT code strained the relaxed crystal in r²SCAN0. Its stresses aren't corrected for its coarse k-mesh, since we make no such correction for a magnetic insulator."], "by_quantity": ["elastic constant C₁₁, elastic constant C₁₂, elastic constant C₁₃, elastic constant C₃₃, elastic constant C₄₄, elastic constant C₆₆: r²SCAN0; in the listed cell's axes, as a mean over any domains of the calculated I4/mmm structure"], "in_general": "The crystal is strained slightly along each independent direction, in the hybrid that relaxed it and its own magnetic order. Each cell's atoms are relaxed on a coarse k-mesh, and r²SCAN's change of stress on a fine one corrects for that, except in a magnetic or correlated insulator, or where a strain nearly closes r²SCAN's gap. The moduli are Hill's means at 0 K. The DFT code relaxes the crystal and each strained cell's atoms, and gives the stresses. Our own scripts combine them and fit the constants."}, "notes": ["The DFT code strained the relaxed crystal in r²SCAN0. Its stresses aren't corrected for its coarse k-mesh, since we make no such correction for a magnetic insulator."], "structure": {"cell": {"a": 6.267, "c": 9.283}, "sites": [["Cs", "4d", 0, 0.5, 0.25], ["K", "2a", 0, 0, 0], ["Mn", "2b", 0, 0, 0.5], ["F", "4e", 0, 0, 0.2755], ["F", "8h", 0.2903, 0.2903, 0]], "relaxed_in": "r²SCAN0", "starting_structure": "a calculated one from the Materials Project"}, "values": {"bulk_modulus_in_GPa": 40, "shear_modulus_in_GPa": 19, "Young's_modulus_in_GPa": 50}, "notes_on_the_results": {"notes": ["Elastic constants in GPa (atoms relaxed under strains of about 1%, x along a and y in the plane of a and b): C₁₁ = 65.6, C₁₂ = 34.6, C₁₃ = 21.3, C₃₃ = 76.1, C₄₄ = 16.2, C₆₆ = 24.2.", "A polycrystal, by Hill's mean: bulk modulus 40.2 GPa, shear modulus 19.4 GPa, Young's modulus 50.1 GPa, Poisson's ratio 0.29."]}, "run_times": {"this_calculation": ["r²SCAN0 relaxation in a fixed cell for the elastic constants, 5 runs (20 atoms, 18 k-points, spin-polarised): from 39 s to 97 s (both of those: 4 steps) on 16 vCPUs, summing to 5.7 min."]}}